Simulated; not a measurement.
{"formula": "GeTe", "space_group": "R3m", "property": "a dopant's or impurity's charge states, levels and formation energy", "of": {"defect": "Ru on Ge's site"}, "series": ["Guests on Ge's site in GeTe (R3m)", "Ru on Ge's site in different crystals"], "results": {"r²SCAN+rVV10": {"method": {"name": "r²SCAN+rVV10 supercell at one k-point, searched from several starting structures in PBEsol, corrected for its size, and set against HSE06's band edges, with the energies of the states that are stable or nearly so from a larger supercell of 100 atoms at four k-points", "program": "VASP 6.6.1 for the supercells and the alignment of the band edges, and our DFT code for the host's permittivities, gap in HSE06 and competing phases, with our own scripts for the search, the relaxations and the size correction", "known_error": "As it's run here, against 33 measured levels of 4d and 5d metals on a site (21 in Si or Ge), this method was 0.18 eV off on average, or 14% of the gap (35% at worst), and mostly too high, where guessing mid-gap is 26% off. Any that it didn't find in the gap (5) count as at its edge. That passed our mark. For impurities of all sorts it missed our pass mark in Ge, since it lacked over a fifth of the levels and it often mistook the change from one guest to another: 29 levels were 24% of the gap off on average, and mostly too high. The tests of the method as it's run here weren't blind: the calculation, and our rules for which values count, were refined after results on those cases had been seen, though nothing was fitted to them. Formation energies were checked only for 8 interstitial 3d metals in Si, and were 0.43 eV (16%) from measured ones on average, and mostly too low.", "formation_energies": "They are VASP's, all raised by 0.01 eV, which is our DFT code's difference from it on single points at a charge of 0, each with its own elements. That is because VASP's PAW files here are lighter."}, "values": {"host_band_gap_in_HSE06_eV": 0.72, "stable_charges": [0, -3, -4], "further_charges_may_be_stable": true, "transition_levels": [{"charges": "0/-3", "above_valence_band_eV": 0.41, "below_conduction_band_eV": 0.3}, {"charges": "-3/-4", "above_valence_band_eV": 0.48, "below_conduction_band_eV": 0.24}], "formation_energy_with_fermi_level_at_valence_band_top_eV": {"+3": 3.02, "+2": 2.54, "+1": 2.25, "0": 2.03, "-1": 2.8, "-2": 2.88, "-3": 3.27, "-4": 3.75}, "formation_energy_with_fermi_level_in_mid_gap_eV": 2.03, "growth_for_these_energies": {"favours_the_defect": "most", "chemical_potentials_from_elements_at_0_K_eV": {"Ru": -1.07, "Ge": 0.0}, "in_equilibrium_with": ["elemental Ge", "solid RuTe₂ from the Materials Project"]}, "unpaired_electrons": {"0": 0, "-3": 1, "-4": 0}, "capture_of_a_carrier": {"check_of_the_relaxation_energy": {"method": "r²SCAN+rVV10 in VASP, on its own structures, corrected for each cell's size", "in_the_first_supercell_at_one_k_point_eV": 0.13, "in_100_atoms_with_four_k_points_eV": 0.13}, "charge_before": -3, "captures": "hole", "zero_phonon_line_eV": 0.39, "relaxation_energy_eV": 0.13, "mean_phonon_energy_meV": null, "huang_rhys_factor": null, "classical_barrier_to_nonradiative_capture_eV": null, "emission_peak_if_radiative_eV": 0.27, "emission_width_at_300_K_eV": null}}, "bader_charges": {"method": "Bader's partition of r²SCAN+rVV10's density in our DFT code, on VASP's structures and spins, in units of e. They are usually much smaller than formal charges.", "by_the_cell's_charge": {"0": {"guest": 0.07, "atom_that_it_replaces": 0.39, "nearest_neighbours": [{"element": "Te", "count": 6, "mean_charge": -0.33, "in_the_perfect_crystal": -0.39}]}, "−3": {"guest": -0.34, "atom_that_it_replaces": 0.39, "nearest_neighbours": [{"element": "Ge", "count": 3, "mean_charge": 0.3, "in_the_perfect_crystal": 0.39}, {"element": "Te", "count": 4, "mean_charge": -0.38, "in_the_perfect_crystal": -0.39}]}, "−4": {"guest": -0.39, "atom_that_it_replaces": 0.39, "nearest_neighbours": [{"element": "Ge", "count": 3, "mean_charge": 0.28, "in_the_perfect_crystal": 0.39}, {"element": "Te", "count": 4, "mean_charge": -0.42, "in_the_perfect_crystal": -0.39}]}}}, "second_code": {"method": "Our DFT code repeated the stable states in r²SCAN+rVV10 as single points on VASP's structures and spins, with its own PAW files and its own energies of the elements. It then searched each for a lower electronic state, with the spin free and the atoms held. The structures, the band edges, any change in a larger supercell and any hydrogen-like estimate are taken from the first calculation, so those aren't checked.", "levels_above_valence_band": {"(0/−3)": {"VASP_eV": 0.41, "dft_eV": 0.42, "difference_as_percent_of_the_gap": 1.4}, "(−3/−4)": {"VASP_eV": 0.48, "dft_eV": 0.5, "difference_as_percent_of_the_gap": 2.6}}, "formation_energy_from_the_elements_in_mid_gap": {"VASP_eV": 0.95, "dft_eV": 0.96, "difference_as_percent": 0.6}, "search_by_charge": {"0": "It found no state more than 0.05 eV lower.", "−3": "It found no state more than 0.05 eV lower.", "−4": "It found no state more than 0.05 eV lower."}}, "g0w0": {"method": "Our DFT code ran G₀W₀ from r²SCAN, without spin–orbit coupling, on the host's own cell, with a k-mesh of 6×6×6, and on the defect's closed shells, with the supercell's 50 sites and one k-point. A closed shell's quasiparticle gives the level with the atoms held, and our own code corrects that for the cell's size, taking its charge as a point. VASP's energy of the relaxation that follows is added where an electron leaves, and subtracted where one arrives. A level that takes several electrons at once is the mean of its steps. These levels weren't converged in the cell's size or checked against measurements, and a d or f level can depend strongly on the functional from which G₀W₀ starts.", "host's_gap_eV": 0.72, "levels": {"(−3/−4)": {"r²SCAN+rVV10's_level_as_percent_of_HSE06's_gap": 67, "G₀W₀'s_level_above_its_valence_band_eV": 0.53, "as_percent_of_its_gap": 73, "steps": [{"from_charge": -4, "to_charge": -3, "G₀W₀'s_level_with_the_atoms_held_eV": 0.35, "r²SCAN+rVV10's_relaxation_energy_eV": 0.17}]}}}}, "HSE06": {"method": {"name": "HSE06 supercell at one k-point, with the atoms relaxed from where r²SCAN+rVV10 left them after a search in PBEsol, and corrected for its size, with r²SCAN+rVV10's changes of energy in a larger supercell of 100 atoms at four k-points", "program": "Our DFT code, after the semilocal runs in VASP 6.6.1, with our own scripts for the search, the relaxations and the size correction", "known_error": "As it's run here, against 33 measured levels of 4d and 5d metals on a site (21 in Si or Ge), this method was 0.12 eV off on average, or 10% of the gap (32% at worst), and mostly too high, where guessing mid-gap is 26% off. Any that it didn't find in the gap (6) count as at its edge. That passed our mark. For impurities of all sorts it missed our pass mark in Ge, since it lacked over a fifth of the levels and it often mistook the change from one guest to another: 30 levels were 24% of the gap off on average, and mostly too high. The tests of the method as it's run here weren't blind: the calculation, and our rules for which values count, were refined after results on those cases had been seen, though nothing was fitted to them."}, "values": {"host_band_gap_eV": 0.72, "stable_charges": [0, -3, -4], "further_charges_may_be_stable": true, "transition_levels": [{"charges": "0/-3", "above_valence_band_eV": 0.46, "below_conduction_band_eV": 0.26}, {"charges": "-3/-4", "above_valence_band_eV": 0.56, "below_conduction_band_eV": 0.16}]}}, "DD-RSH-CAM": {"method": {"name": "DD-RSH-CAM supercell at one k-point, with the atoms relaxed from where r²SCAN+rVV10 left them after a search in PBEsol, and corrected for its size, with r²SCAN+rVV10's changes of energy in a larger supercell of 100 atoms at four k-points", "program": "Our DFT code, after the semilocal runs in VASP 6.6.1, with our own scripts for the search, the relaxations and the size correction", "known_error": "As it's run here, against 31 measured levels of 4d and 5d metals on a site (21 in Si or Ge), this method was 0.17 eV off on average, or 13% of the gap (32% at worst), and mostly too high, where guessing mid-gap is 25% off. Any that it didn't find in the gap (6) count as at its edge. That passed our mark. It gave no value for 2 more. For impurities of all sorts it missed our pass mark in Ge, since it lacked over a fifth of the levels and it often mistook the change from one guest to another: 30 levels were 23% of the gap off on average, and mostly too high. The tests of the method as it's run here weren't blind: the calculation, and our rules for which values count, were refined after results on those cases had been seen, though nothing was fitted to them."}, "values": {"host_band_gap_eV": 0.54, "stable_charges": [0, -3, -4], "transition_levels": [{"charges": "0/-3", "above_valence_band_eV": 0.38, "below_conduction_band_eV": 0.15}, {"charges": "-3/-4", "above_valence_band_eV": 0.43, "below_conduction_band_eV": 0.1}]}}}, "agreement": "The functionals r²SCAN+rVV10, HSE06 and DD-RSH-CAM agree that this defect can turn negative (an acceptor level), and that it is stable at a charge of 0, −3 and −4. A level counts here however deep it is, and needn't dope the crystal. Further charges may be stable in r²SCAN+rVV10 and HSE06. Of the levels that can be compared, (0/−3) differs most: r²SCAN+rVV10, HSE06 and DD-RSH-CAM put it 57%, 64% and 70% of the way up their gaps, and differ by 13% of the gap. These results aren't independent: the hybrids start from r²SCAN+rVV10's structures and spins, or from each other's, and try no other charge, and r²SCAN+rVV10 takes HSE06's band edges.", "formation_energy_from_the_elements_in_mid_gap": {"about": "The guest comes from its element at 0 K, and any atom that it replaces returns to its own, so no compound limits their chemical potentials. The Fermi level is in the middle of HSE06's gap, and each method has its own lowest charge there. The elements have r²SCAN's structures and magnetic orders in each method, but for weak moments and moves worth under 0.05 eV, and any change that r²SCAN found in a larger supercell is added in each. Unless it's noted otherwise, the r²SCAN and rev-vdW-DF2 values are VASP's, shifted by our DFT code's difference from it on single points in r²SCAN. The HSE06 value comes from the same code and supercells as its levels, with no dispersion forces. The rev-vdW-DF2 value comes from single points in VASP on r²SCAN's structures and spins, at each charge within 0.5 eV of the lowest in r²SCAN. HSE06's and rev-vdW-DF2's formation energies haven't been checked against measurements. HSE06's value rests on elemental Ru, and a hybrid is poorly suited to a metal with partly filled d bands.", "r²SCAN+rVV10": {"program": "VASP, shifted towards our DFT code", "charge": 0, "energy_eV": 0.96}, "HSE06": {"program": "our DFT code", "charge": 0, "energy_eV": 0.49, "by_charge_with_fermi_level_at_valence_band_top_eV": {"0": 0.49, "−3": 1.88, "−4": 2.44}}, "rev-vdW-DF2": {"program": "VASP, shifted towards our DFT code", "charge": 0, "energy_eV": 1.36}, "agreement": {"on_the_sign": "they agree", "spread_eV": 0.87, "spread_as_percent_of_the_mean_size": 93}}, "explaining_quantities": {"about": "These are for the first supercell, and the charges that came out stable, except those whose energy is only an estimate. Each functional relaxes from the last one's structure, and stops once it's predicted to gain under 8 meV more (16 in r²SCAN, after its first step), so distances may be a few hundredths of an Å off its own minimum, or still the last one's. One k-point can split bonds that should be equal, by as much as 6% for a soft centre in a narrow gap, and so a splitting of that size doesn't show a real distortion. A guest's move off its site may be false too. Orbitals are Kohn–Sham ones at the supercell's one k-point, which misses the band edges, and count from that functional's own valence-band top with no correction for the cell's charge, so they aren't transition levels. The nearest atoms needn't all be bonded.", "host_band_edges_on_r²SCAN+rVV10's_structure_with_the_mean_potentials_aligned": {"r²SCAN+rVV10": {"valence_band_top_eV": 0.0, "conduction_band_bottom_eV": 0.52}, "HSE06": {"valence_band_top_eV": -0.11, "conduction_band_bottom_eV": 0.61}}, "host_static_permittivity_in_r²SCAN_principal_values": [39.2, 105.8, 105.8], "r²SCAN+rVV10": {"moments_and_shares": "within VASP's atomic spheres", "nearest_atoms_of_the_replaced_atom_Å": {"Te": [2.8, 2.86, 2.86, 3.17, 3.18, 3.23]}, "by_charge": {"0": {"nearest_atoms_Å": {"Te": [2.65, 2.68, 2.68, 2.85, 2.85, 2.94]}, "guest_off_its_site_Å": 0.21, "largest_move_of_a_host_atom_Å": 0.32, "the_cell's_moment_μB": 0, "highest_filled_orbital": {"eV": -0.24, "percent_on_the_guest": 39}, "lowest_empty_orbital": {"eV": 0.55, "percent_on_the_guest": 33}}, "-3": {"nearest_atoms_Å": {"Ge": [2.44, 2.48, 2.52], "Te": [2.57, 2.77, 2.82, 2.94]}, "guest_off_its_site_Å": 3.07, "largest_move_of_a_host_atom_Å": 0.37, "the_cell's_moment_μB": 1, "moment_on_the_guest_μB": 0.39, "highest_filled_orbital": {"eV": 0.08, "percent_on_the_guest": 29}, "lowest_empty_orbital": {"eV": 0.3, "percent_on_the_guest": 31}}, "-4": {"nearest_atoms_Å": {"Ge": [2.42, 2.47, 2.48], "Te": [2.61, 2.76, 2.86, 2.94]}, "guest_off_its_site_Å": 2.88, "largest_move_of_a_host_atom_Å": 0.47, "the_cell's_moment_μB": 0, "highest_filled_orbital": {"eV": 0.08, "percent_on_the_guest": 29}, "lowest_empty_orbital": {"eV": 0.73, "percent_on_the_guest": 12}}}}, "HSE06": {"moments_and_shares": "Hirshfeld's and Voronoi's, in our DFT code", "nearest_atoms_of_the_replaced_atom_Å": {"Te": [2.8, 2.86, 2.86, 3.18, 3.18, 3.23]}, "by_charge": {"0": {"nearest_atoms_Å": {"Te": [2.66, 2.67, 2.67, 2.83, 2.83, 2.9]}, "guest_off_its_site_Å": 0.24, "largest_move_of_a_host_atom_Å": 0.32, "the_cell's_moment_μB": 0, "highest_filled_orbital": {"eV": -0.38, "percent_on_the_guest": 12}, "lowest_empty_orbital": {"eV": 0.88, "percent_on_the_guest": 16}}, "-3": {"nearest_atoms_Å": {"Ge": [2.43, 2.45, 2.51], "Te": [2.57, 2.78, 2.81, 2.89]}, "guest_off_its_site_Å": 3.04, "largest_move_of_a_host_atom_Å": 0.34, "the_cell's_moment_μB": 1, "moment_on_the_guest_μB": 0.45, "highest_filled_orbital": {"eV": 0.06, "percent_on_the_guest": 17}, "lowest_empty_orbital": {"eV": 0.67, "percent_on_the_guest": 19}}, "-4": {"nearest_atoms_Å": {"Ge": [2.4, 2.45, 2.46], "Te": [2.59, 2.75, 2.84, 2.93]}, "guest_off_its_site_Å": 2.88, "largest_move_of_a_host_atom_Å": 0.44, "the_cell's_moment_μB": 0, "highest_filled_orbital": {"eV": 0.03, "percent_on_the_guest": 17}, "lowest_empty_orbital": {"eV": 1.0, "percent_on_the_guest": 6}}}}, "DD-RSH-CAM": {"moments_and_shares": "Hirshfeld's and Voronoi's, in our DFT code", "nearest_atoms_of_the_replaced_atom_Å": {"Te": [2.81, 2.87, 2.87, 3.17, 3.17, 3.22]}, "by_charge": {"0": {"nearest_atoms_Å": {"Te": [2.67, 2.68, 2.68, 2.83, 2.84, 2.9]}, "guest_off_its_site_Å": 0.25, "largest_move_of_a_host_atom_Å": 0.33, "the_cell's_moment_μB": 0, "highest_filled_orbital": {"eV": -0.41, "percent_on_the_guest": 9}, "lowest_empty_orbital": {"eV": 0.68, "percent_on_the_guest": 15}}, "-3": {"nearest_atoms_Å": {"Ge": [2.44, 2.47, 2.53], "Te": [2.57, 2.76, 2.8, 2.93]}, "guest_off_its_site_Å": 3.04, "largest_move_of_a_host_atom_Å": 0.35, "the_cell's_moment_μB": 1, "moment_on_the_guest_μB": 0.57, "highest_filled_orbital": {"eV": -0.03, "percent_on_the_guest": 16}, "lowest_empty_orbital": {"eV": 0.51, "percent_on_the_guest": 17}}, "-4": {"nearest_atoms_Å": {"Ge": [2.42, 2.46, 2.48], "Te": [2.57, 2.74, 2.84, 2.92]}, "guest_off_its_site_Å": 2.89, "largest_move_of_a_host_atom_Å": 0.42, "the_cell's_moment_μB": 0, "highest_filled_orbital": {"eV": 0.02, "percent_on_the_guest": 17}, "lowest_empty_orbital": {"eV": 0.77, "percent_on_the_guest": 6}}}}}, "structure": {"host": {"relaxed_in": "r²SCAN+rVV10", "relaxed_by": "our DFT code", "cell": {"a": 4.171, "c": 10.808}, "sites": [["Ge", "3a", 0, 0, 0], ["Te", "3a", 0, 0, 0.4678]], "starting_structure": "a calculated one from the Materials Project"}, "defect_in_r²SCAN+rVV10": {"supercell_vectors_Å": [[0.0, 0.0, -10.808], [10.428, 6.021, -3.603], [0.0, -12.042, -3.603]], "the_16_nearest_atoms_from_the_guest_by_charge_Å": {"0": [["Te", -1.87, -1.08, 1.54], ["Te", 0.06, 2.23, 1.48], ["Te", 1.96, -1.06, 1.48], ["Te", 0.05, -2.21, -1.8], ["Te", -1.89, 1.14, -1.8], ["Te", 1.98, 1.15, -1.84], ["Ge", -4.15, -0.01, 0.2], ["Ge", -2.08, -3.59, 0.2], ["Ge", -2.06, 3.6, 0.21], ["Ge", 2.1, -3.59, 0.21], ["Ge", 4.17, 0.0, 0.19], ["Ge", -2.08, -1.2, -3.42], ["Ge", 2.09, 3.61, 0.19], ["Ge", 2.1, -1.21, -3.41], ["Ge", 0.0, 2.43, -3.4], ["Ge", 0.0, -2.36, 3.8]], "-3": [["Ge", -0.23, 0.17, -2.43], ["Ge", -0.3, -2.14, 1.21], ["Ge", 1.7, 1.3, 1.33], ["Te", 2.11, -1.17, -0.89], ["Te", -2.48, -0.99, -0.7], ["Te", -0.35, 2.69, -0.74], ["Te", -0.35, 0.28, 2.9], ["Te", -0.22, -4.5, -0.78], ["Ge", 3.89, 0.22, -2.48], ["Ge", 1.75, -3.48, -2.49], ["Te", 3.81, 2.56, -0.76], ["Ge", -2.37, -3.32, -2.34], ["Ge", 1.69, 3.73, -2.37], ["Ge", 3.93, -2.3, 1.36], ["Te", 1.83, -3.39, 2.83], ["Te", 3.88, 0.16, 2.85]], "-4": [["Ge", 0.3, 2.18, -1.02], ["Ge", -1.81, -1.44, -0.87], ["Ge", 0.26, -0.19, 2.46], ["Te", -2.17, 1.13, 0.9], ["Te", 2.5, 0.91, 0.73], ["Te", 0.29, -2.75, 0.75], ["Te", 0.3, -0.31, -2.91], ["Te", 0.26, 4.54, 0.7], ["Ge", -3.86, -0.28, 2.69], ["Ge", -1.86, 3.29, 2.83], ["Ge", 2.37, 3.24, 2.55], ["Te", -1.79, 3.33, -2.9], ["Ge", -4.1, 2.19, -1.06], ["Te", -3.94, -2.64, 0.79], ["Te", -3.87, -0.26, -2.87], ["Te", 0.25, 2.16, 4.32]]}}}, "notes": {"on all the methods": ["Charges from +4 to −4 were calculated, in a supercell of 50 atoms whose images lie 10.8 Å apart. There, at one mean-value k-point, away from Γ, VASP relaxed 121 defect structures with PBEsol, and then, with r²SCAN+rVV10, the best at each charge that the defect held. A relaxation stops, often at its first step in the second functional, once it is predicted to gain under 4 meV more in the first or 8 meV in the second (16 after its first step), and that gain is counted. One that runs out of steps may have up to 50 meV left. The size correction (after Kumagai and Oba) uses a static permittivity of 39 to 106 by axis. Of the structures in PBEsol, 44 began from random distortions, at charges of +2, +1, 0, −1, −2, −3 and −4, and two of these came to no usable end. Where PBEsol left other forms near the best there, the lowest few were relaxed in r²SCAN+rVV10 too. Last, seven in PBEsol began from the best structure of a nearby charge, which led to a lower state at a charge of −1. That stage, with its finds carried to nearby charges, lowered the first supercell's own state by 0.18 eV at −1, 0.89 eV at −2, 1.37 eV at −3 and 1.80 eV at −4.", "At a charge of −3 and −4 it has moved so far that it is really an interstitial beside a vacancy.", "An electron that might trap itself beside it wasn't sought.", "Only the nearest neighbours are listed, so longer bonds may be left out.", "Every value leaves out spin–orbit coupling, which in r²SCAN+rVV10 narrows the host's gap by 0.10 eV (20%).", "The host was relaxed with its symmetry kept. On a coarser k-mesh that both codes took, VASP's gap with the supercell's PAW files differs from our DFT code's in HSE06 by −0.020 eV (−2.7%), and in DD-RSH-CAM by +0.030 eV (+5.5%).", "DD-RSH-CAM's share of exact exchange comes from the electronic permittivity in r²SCAN, and wasn't made self-consistent. Fitted to the screening in the random-phase approximation on r²SCAN's bands, its inverse range is 1.21 Å⁻¹.", "The search can still miss a lower structure. In 91 settled defects of a random sample, twelve further random starting structures at each charge that they held lowered the least energy at some Fermi level by over 0.1 eV in 11, in r²SCAN's first supercell. The median of those falls was 0.4 eV (17% of the gap), and the largest 1.9 eV. Counting unstable charges too, 27 of 424 states fell by over 0.1 eV. This record's values include no such further random structures.", "At a charge of −1, the search's last stage replaced its earlier state, for a gain of under 0.5 eV. That earlier state could still be the lower in a larger supercell or a hybrid.", "To scale any error here, 0.1 eV is 14% of this crystal's gap in HSE06. The tests and other runs of ours that the methods' notes cite mostly used earlier builds of the programs."], "on r²SCAN+rVV10": ["Aligned by the mean electrostatic potential, HSE06's valence-band top lies 0.11 eV below r²SCAN+rVV10's, and its conduction-band bottom 0.09 eV above r²SCAN+rVV10's, whose gap is 0.52 eV with the supercell's settings. Unless it is said below, a deep level stays put while those edges move, so its depth changes by that edge's shift.", "With r²SCAN+rVV10, VASP also relaxed the states that are stable or nearly so in a larger supercell, of 100 atoms whose images lie 14.0 Å apart, and corrected them likewise. That changed their energies by −0.19 eV at +1, −0.22 eV at 0, +0.04 eV at −1, +0.03 eV at −2, +0.02 eV at −3 and +0.03 eV at −4. In that cell they and the perfect crystal were last relaxed with four k-points in place of one, which by itself changed their energies by up to 0.21 eV, except that a state with a trapped or a widely spread carrier kept one, and takes that change from a state without it. One k-point had distorted the perfect crystal there, by 0.06 Å (root mean square), which the four undid. The first supercell keeps such a distortion, of 0.04 Å in r²SCAN+rVV10, so its structures are less sure. The results include those changes, while the structures and the relaxation that follows a capture are the first cell's. Any other charge takes the change of the nearest one that was repeated. Counting from the valence-band top, the first cell alone gave (0/−2) at 0.30 eV; (−2/−3) at 0.40 eV; (−3/−4) at 0.48 eV. A still larger cell might move the formation energy by up to as much again, either way.", "The level (0/−3) takes more than one electron at once (negative U), and there the charge −1 lies 0.35 eV higher and −2 lies 0.02 eV higher. No positive state was found to be stable in the gap (though the crossing (+1/0) lies only 0.22 eV inside the valence band).", "At a charge of 0, it has 6 Te at 2.65 to 2.94 Å, where Ge had 6 Te at 2.81 to 3.23 Å. At a charge of −3, with one unpaired electron and 50% of the atoms' spin on one Ru, it has 3 Ge at 2.44 to 2.52 Å and 4 Te at 2.57 to 2.94 Å, where Ge had 6 Te at 2.81 to 3.23 Å (of which 3 Te are now 5.14 to 5.36 Å away), and lies 3.1 Å off the site. At a charge of −4, it has 3 Ge at 2.42 to 2.48 Å and 4 Te at 2.61 to 2.94 Å, where Ge had 6 Te at 2.81 to 3.23 Å (of which 3 Te are now 5.16 to 5.41 Å away), and lies 2.9 Å off the site.", "At a charge of −3 the defect can capture a hole from the valence-band top, which frees 0.39 eV. The atoms then rearrange, by 38.1 amu^½ Å in mass-weighted distance, and give 0.13 eV to phonons, so the emission peaks at 0.27 eV. An atom moves by 1.5 Å or more, even to the nearest copy of the final structure. Any error in HSE06's gap passes into these energies. So this capture's relaxation may include a step from one well to another, which one pair of parabolas doesn't describe, and no phonon energy, Huang–Rhys factor, barrier or width is given. This capture is at the level (−2/−3), 0.39 eV above the valence-band top and 0.33 eV below the conduction-band bottom. That isn't among the levels above, since the state at a charge of −2 misses being stable by 0.02 eV where it comes nearest. In that state, it has 3 Ge at 2.40 to 2.53 Å and 4 Te at 2.56 to 3.26 Å, where Ge had 6 Te at 2.81 to 3.23 Å (of which 3 Te are now 5.07 to 5.56 Å away), and lies 3.0 Å off the site. This isn't the light of a transition within Ru's own d or f shells, which wasn't calculated. In our tests of an earlier version of this method in GaN, emission peaks were 0.15 to 0.9 eV too low, or 4 to 26% of its gap.", "Where Ru has a partly filled d or f shell, its levels are less sure, since r²SCAN misplaces such a shell. That near the conduction-band bottom, and at so high a charge, (−3/−4) may not lie in the gap at all, given the error of the correction for the cell's size.", "With the Fermi level at the valence-band top, the formation energy is 3.39 eV at a charge of +4. By these runs that charge is never stable, and in a larger cell the defect may not keep it.", "At a charge of +3, +2 and +1, where it isn't stable, the last carriers may be the band's own, which only so small a cell holds near the defect.", "The chemical potentials rest on energies at 0 K in r²SCAN+rVV10, by our DFT code, of the elements, the host and any competing phases, each relaxed within its symmetry and searched for lower magnetic states in small cells. Those phases were picked from lists of known and predicted crystals by earlier calculations and learned potentials' estimates, so one may have been missed. Unmeasured cells that seem to be only the host with a little of the guest weren't counted."], "on HSE06": ["Our DFT code then relaxed the perfect cell and eleven of the defect's structures in HSE06, on the same lattice but without dispersion forces. The perfect cell's atoms moved by up to 0.01 Å, which gained 0.01 eV, and the defect's structures were given the same moves beforehand. The valence-band top and the gap of 0.72 eV are HSE06's by our DFT code for the crystal's own cell, whose atoms were relaxed likewise, but on a k-mesh and with its symmetry kept. That hardly changed the gap.", "At each structure's end our DFT code searched for a lower electronic state, with the net spin free. The atoms were held in that search, so it can miss a state that is lower only once they have moved. For the states that count it found none more than 0.03 eV lower.", "With r²SCAN+rVV10, VASP also relaxed the states that are stable or nearly so in a larger supercell, of 100 atoms whose images lie 14.0 Å apart, and corrected them likewise. That changed their energies by −0.19 eV at +1, −0.22 eV at 0, +0.04 eV at −1, +0.03 eV at −2, +0.02 eV at −3 and +0.03 eV at −4. In that cell they and the perfect crystal were last relaxed with four k-points in place of one, which by itself changed their energies by up to 0.21 eV, except that a state with a trapped or a widely spread carrier kept one, and takes that change from a state without it. One k-point had distorted the perfect crystal there, by 0.06 Å (root mean square), which the four undid. The first supercell keeps such a distortion, of 0.04 Å in r²SCAN+rVV10, so its structures are less sure. HSE06 wasn't run in that cell, and its energies at those charges are given the same changes. Any other charge takes the change of the nearest one that was repeated.", "As the Fermi level rises through the gap, the defect's charge goes from 0 to −3, then −4. (0/−3) lies 0.46 eV above the valence-band top and 0.26 eV below the conduction-band bottom. It takes more than one electron at once (negative U), and there the charge −1 lies 0.30 eV higher and −2 lies 0.05 eV higher. (−3/−4) lies 0.56 eV above the valence-band top and 0.16 eV below the conduction-band bottom. No positive state was found to be stable in the gap (though the crossing (+1/0) lies only 0.25 eV inside the valence band).", "Counting from the valence-band top, the study from r²SCAN+rVV10's energies, in the same gap, has (0/−3) at 0.42 eV; (−3/−4) at 0.48 eV.", "At a charge of 0, it has 6 Te at 2.66 to 2.90 Å, where Ge had 6 Te at 2.81 to 3.24 Å. At a charge of −3, with one unpaired electron and 44% of the atoms' spin on one Ru, it has 3 Ge at 2.43 to 2.51 Å and 4 Te at 2.57 to 2.89 Å, where Ge had 6 Te at 2.81 to 3.24 Å (of which 3 Te are now 5.16 to 5.33 Å away), and lies 3.0 Å off the site. At a charge of −4, it has 3 Ge at 2.40 to 2.46 Å and 4 Te at 2.59 to 2.93 Å, where Ge had 6 Te at 2.81 to 3.24 Å (of which 3 Te are now 5.19 to 5.43 Å away), and lies 2.9 Å off the site.", "In HSE06 some of the charge is in a band at a charge of +4 and +3, so those are left out.", "The defect's own relaxation in HSE06 gained 0.02 eV at +2, 0.01 eV at +1, 0.01 eV at 0, 0.05 eV at −1, 0.06 eV at −2, 0.06 eV at −3 and 0.04 eV at −4.", "The following capture's numbers are only for information, and aren't settled, since one of its two states isn't counted as stable. At a charge of −3 the defect can capture a hole from the valence-band top, which frees 0.42 eV. The atoms then rearrange, by 37.6 amu^½ Å in mass-weighted distance, and give 0.12 eV to phonons, so the emission peaks at 0.30 eV. An atom moves by 1.5 Å or more, even to the nearest copy of the final structure. Any error in HSE06's gap passes into these energies. So this capture's relaxation may include a step from one well to another, which one pair of parabolas doesn't describe, and no phonon energy, Huang–Rhys factor, barrier or width is given. This capture is at the level (−2/−3), 0.42 eV above the valence-band top and 0.30 eV below the conduction-band bottom. That isn't among the levels above, since the state at a charge of −2 misses being stable by 0.05 eV where it comes nearest. In that state, it has 3 Ge at 2.41 to 2.54 Å and 4 Te at 2.56 to 3.22 Å, where Ge had 6 Te at 2.81 to 3.24 Å (of which 3 Te are now 5.06 to 5.57 Å away), and lies 2.9 Å off the site.", "Where Ru has a partly filled d or f shell, its levels are less sure, since its starting structures and spins come from semilocal functionals, and a hybrid too can misplace such a shell. That near the conduction-band bottom, and at so high a charge, (0/−3) and (−3/−4) may not lie in the gap at all, given the error of the correction for the cell's size."], "on DD-RSH-CAM": ["Our DFT code then relaxed the perfect cell and eleven of the defect's structures in DD-RSH-CAM, on the same lattice but without dispersion forces. The perfect cell's atoms moved by up to 0.01 Å, which gained 0.01 eV, and the defect's structures were given the same moves beforehand. The valence-band top and the gap of 0.54 eV are DD-RSH-CAM's by our DFT code for the crystal's own cell, whose atoms were relaxed likewise, but on a k-mesh and with its symmetry kept. That narrowed the gap by 0.01 eV. DD-RSH-CAM's share of exact exchange falls from 100% at short range to 3% at long range, which is the inverse of the crystal's electronic permittivity, and is half way between at 0.4 Å.", "At each structure's end our DFT code searched for a lower electronic state, with the net spin free. The atoms were held in that search, so it can miss a state that is lower only once they have moved. For the states that count it found none more than 0.03 eV lower.", "With r²SCAN+rVV10, VASP also relaxed the states that are stable or nearly so in a larger supercell, of 100 atoms whose images lie 14.0 Å apart, and corrected them likewise. That changed their energies by −0.19 eV at +1, −0.22 eV at 0, +0.04 eV at −1, +0.03 eV at −2, +0.02 eV at −3 and +0.03 eV at −4. In that cell they and the perfect crystal were last relaxed with four k-points in place of one, which by itself changed their energies by up to 0.21 eV, except that a state with a trapped or a widely spread carrier kept one, and takes that change from a state without it. One k-point had distorted the perfect crystal there, by 0.06 Å (root mean square), which the four undid. The first supercell keeps such a distortion, of 0.04 Å in r²SCAN+rVV10, so its structures are less sure. DD-RSH-CAM wasn't run in that cell, and its energies at those charges are given the same changes. Any other charge takes the change of the nearest one that was repeated.", "As the Fermi level rises through the gap, the defect's charge goes from 0 to −3, then −4. (0/−3) lies 0.38 eV above the valence-band top and 0.15 eV below the conduction-band bottom. It takes more than one electron at once (negative U), and there the charge −1 lies 0.34 eV higher and −2 lies 0.11 eV higher. (−3/−4) lies 0.43 eV above the valence-band top and 0.10 eV below the conduction-band bottom. No positive state was found to be stable in the gap (though the crossing (+1/0) lies only 0.32 eV inside the valence band).", "Counting from the valence-band top, the study from r²SCAN+rVV10's energies, in HSE06's gap of 0.7 eV, has (0/−3) at 0.42 eV; (−3/−4) at 0.48 eV. That puts (0/−3) 0.30 eV and (−3/−4) 0.24 eV below HSE06's conduction-band bottom.", "At a charge of 0, it has 6 Te at 2.67 to 2.90 Å, where Ge had 6 Te at 2.82 to 3.22 Å. At a charge of −3, with one unpaired electron and 55% of the atoms' spin on one Ru, it has 3 Ge at 2.44 to 2.53 Å and 4 Te at 2.57 to 2.93 Å, where Ge had 6 Te at 2.82 to 3.22 Å (of which 3 Te are now 5.13 to 5.36 Å away), and lies 3.0 Å off the site. At a charge of −4, it has 3 Ge at 2.42 to 2.48 Å and 4 Te at 2.57 to 2.92 Å, where Ge had 6 Te at 2.82 to 3.22 Å (of which 3 Te are now 5.18 to 5.42 Å away), and lies 2.9 Å off the site.", "In DD-RSH-CAM some of the charge is in a band at a charge of +4, +3 and +2, so those are left out.", "The defect's own relaxation in DD-RSH-CAM gained 0.01 eV at +1, 0.01 eV at 0, 0.02 eV at −1, 0.02 eV at −2, 0.01 eV at −3 and 0.02 eV at −4.", "The following capture's numbers are only for information, and aren't settled, since one of its two states isn't counted as stable. At a charge of −3 the defect can capture a hole from the valence-band top, which frees 0.27 eV. The atoms then rearrange, by 37.7 amu^½ Å in mass-weighted distance, and give 0.10 eV to phonons, so the emission peaks at 0.17 eV. An atom moves by 1.5 Å or more, even to the nearest copy of the final structure. Any error in DD-RSH-CAM's gap passes into these energies. So this capture's relaxation may include a step from one well to another, which one pair of parabolas doesn't describe, and no phonon energy, Huang–Rhys factor, barrier or width is given. This capture is at the level (−2/−3), 0.27 eV above the valence-band top and 0.26 eV below the conduction-band bottom. That isn't among the levels above, since the state at a charge of −2 misses being stable by 0.11 eV where it comes nearest. In that state, it has 3 Ge at 2.41 to 2.54 Å and 4 Te at 2.54 to 3.23 Å, where Ge had 6 Te at 2.82 to 3.22 Å (of which 3 Te are now 5.07 to 5.57 Å away), and lies 3.0 Å off the site.", "Where Ru has a partly filled d or f shell, its levels are less sure, since its starting structures and spins come from semilocal functionals, and a hybrid too can misplace such a shell. That near the conduction-band bottom, and at so high a charge, (0/−3) and (−3/−4) may not lie in the gap at all, given the error of the correction for the cell's size."]}, "run_times": ["HSE06 single point, with a search for lower states, in our DFT code (50 atoms): 11 s on one H200.", "HSE06 relaxation, with a search for lower states, in our DFT code (50 atoms): 19 s on one H200.", "HSE06 band edges of the host in our DFT code, 2 runs (2 atoms): 7 to 10 s each on 16 vCPUs (AMD EPYC).", "HSE06 relaxation of the host's own cell in our DFT code (2 atoms): 12 s on 8 vCPUs (AMD EPYC).", "HSE06 relaxation, with a search for lower states, in our DFT code, 12 runs (50 atoms): 427 to 3,900 s each on 8 vCPUs (AMD EPYC, Intel Xeon).", "DD-RSH-CAM single point, with a search for lower states, in our DFT code (50 atoms): 24 s on one H200.", "DD-RSH-CAM relaxation, with a search for lower states, in our DFT code (50 atoms): 12 s on one H200.", "DD-RSH-CAM band edges of the host in our DFT code, 2 runs (2 atoms): 10 to 13 s each on 16 vCPUs (AMD EPYC).", "DD-RSH-CAM relaxation of the host's own cell in our DFT code (2 atoms): 9 s on 8 vCPUs (AMD EPYC).", "DD-RSH-CAM relaxation, with a search for lower states, in our DFT code, 12 runs (50 atoms): 528 to 3,252 s each on 8 vCPUs (AMD EPYC, Intel Xeon).", "HSE06 single point, with a search for lower states, in our DFT code (50 atoms): 216 s on 8 vCPUs (Intel Xeon).", "DD-RSH-CAM single point, with a search for lower states, in our DFT code (50 atoms): 154 s on 8 vCPUs (AMD EPYC).", "HSE06 single point of a reference in our DFT code, 2 runs (2 atoms): 18 to 35 s each on 8 vCPUs (AMD EPYC).", "r²SCAN+rVV10 single point, with a search for lower states, in our DFT code, 4 runs (50 atoms): 44 to 75 s each on 8 vCPUs (AMD EPYC).", "r²SCAN+rVV10 single point of a reference in our DFT code, 2 runs (2 atoms): 3 to 4 s each on 8 vCPUs (AMD EPYC).", "G₀W₀ of the host in our DFT code (2 atoms): 17 s on 16 vCPUs (AMD EPYC).", "G₀W₀ of a doped supercell in our DFT code (50 atoms): 225 s on 16 vCPUs (Intel Xeon)."]}